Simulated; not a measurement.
{"material": "Co(0001) on LaGaO₃(120) (orthorhombic perovskite structure)", "family": "metal films on oxides and halides", "design": {"metal": "Co(0001)", "substrate": "LaGaO3(120)"}, "interface": "Co(0001) on LaGaO₃(120) (orthorhombic perovskite structure)", "metal_structure": "hcp", "model": "A clean film on a clean face, at 0 K. It is strained to a common cell with at least six of its atoms to a layer, and never to a smaller one or a multiple of that, even where the two lattices match, so it usually meets the face at many different sites. The work of adhesion is the work to part them, or twice the metal's surface energy if that is less. The contact angle follows from it by the Young–Dupré equation.", "method": "r²SCAN+rVV10 with PAW at 450 eV, in the DFT code. The learned potential PET-MAD searched for the face's reconstruction and the film's placing, and DFT relaxed the lowest that it found, with the ceramic's lower half held and the film's outer layers rigid. There is no dipole correction. Each material's crystal and surface energy, and an insulator's band edges, were calculated once beforehand, and aren't among this design's timed runs.", "check_against_measurements": {"summary": "The work of adhesion was compared with published wetting, mostly read at second hand (Harding 1970, Ogino 1973, Li 1992, Gladkikh 2015, and others). Nearly all is of liquid drops, whose works were divided by 0.78, the median ratio of the liquids' measured tensions to the calculated surface energies. On 46 pairs, changes were 0.73 J/m² off, against 0.84 for predicting none, but changes of substrate alone were no better than predicting none, and Fe, Co and Ni on silica came out about 1 J/m² too low. So the least change is supported only for a change of metal. A single contact angle, fitted to all pairs, does better, at 0.60. Pairs that reacted in the laboratory were left out, though some are allowed here, such as Ti on MgO. The angle was not scored, and the height and the barrier are unchecked. Three pairs that were found later, on Y₂O₃ and BaTiO₃, were missed by 0.4 to 0.6 J/m², and leave those figures nearly as they are. Only 16 of the listed crystals were compared, so the rest are unchecked, as are films of Sb, Bi and compounds.", "properties": {"work of adhesion": {"bar": "missed, with an error in a change of 0.73 J/m² where at most 0.45 was allowed, and 73% of signs right where 80% were needed", "least_change_taken_as_resolved": "0.8 J/m²"}}, "failed": {"a work of adhesion's change between two substrates": "an error in a change of 0.68 J/m², against a bar of 0.45 and 0.60 for predicting no change"}}, "warnings": ["The pair was screened for reactions by a potential with no spin, which can miss this metal's."], "caution": "Some of these results are doubtful; see the notes after them.", "work_of_adhesion_J_per_m2": 1.46, "work_to_part_J_per_m2": 1.46, "work_to_part_before_sides_relax_J_per_m2": 2.97, "work_to_part_by_PET_MAD_J_per_m2": 1.57, "given_back_as_sides_relax_J_per_m2": {"film": 0.24, "ceramic": 1.26}, "contact_angle_degrees": 115, "metal_surface_energy_J_per_m2": 2.55, "ceramic_surface_energy_mean_of_both_faces_J_per_m2": 1.56, "first_layer_above_highest_ceramic_atom_angstrom": 1.4, "first_layer_to_nearest_ceramic_atom": {"Co–O": {"least_angstrom": 1.9, "mean_angstrom": 2.52, "film_atoms": 28, "film_atoms_near_the_least": 14, "near_means_within_angstrom": 0.35}, "Co–La": {"least_angstrom": 2.78, "mean_angstrom": 3.44, "film_atoms": 28, "film_atoms_near_the_least": 9, "near_means_within_angstrom": 0.35}, "Co–Ga": {"least_angstrom": 2.33, "mean_angstrom": 3.2, "film_atoms": 28, "film_atoms_near_the_least": 5, "near_means_within_angstrom": 0.35}}, "in_the_top_angstrom_of_a_cell_of_the_bare_face": "2 O and 1 La", "area_angstrom2": 147.9, "film_principal_strains": [0.0297, -0.0247], "angle_as_laid_between_film_shortest_in_plane_bond_and_face_shortest_repeat_degrees": 11.5, "k_mesh": [3, 2, 1], "electron_barrier_with_HSE06_edges_eV": 2.23, "ceramic_HSE06_gap_on_its_mesh_eV": 5.53, "barrier_range_over_the_middle_atoms_eV": 0.77, "barrier_definition": "The bulk's HSE06 conduction edge, lined up on the electrostatic potential at the slab's middle atoms, less the slab's r²SCAN+rVV10 Fermi level. The range is the span of those atoms' line-ups. That span is between single sites of a thin, relaxed slab, and isn't the mean's error. In 173 test designs the innermost atoms alone moved the mean by at most about 0.25 eV.", "bulk_HSE06_and_r2SCAN_edges_seconds_on_16_CPUs": 175, "crystals": ["LaGaO₃ is indexed in Pnma, with a = 5.481 Å, b = 7.755 Å, c = 5.508 Å, as DFT relaxed it. It started from the Crystallography Open Database's entry 1526869, which PET-MAD relaxed first."], "structure_relaxed_by_PET_MAD": {"cell_angstrom": [[0.0, 11.015, 0.0], [-13.428, 0.0, 0.0], [0.0, 0.0, 27.834]], "elements": ["O", "O", "O", "O", "La", "La", "O", "O", "Ga", "Ga", "Ga", "Ga", "O", "O", "La", "La", "O", "O", "O", "O", "O", "O", "O", "O", "La", "La", "O", "O", "Ga", "Ga", "Ga", "Ga", "O", "O", "La", "La", "O", "O", "O", "O", "O", "O", "O", "O", "La", "La", "O", "O", "Ga", "Ga", "Ga", "Ga", "O", "O", "La", "La", "O", "O", "O", "O", "O", "O", "O", "O", "La", "La", "O", "O", "Ga", "Ga", "Ga", "Ga", "O", "O", "La", "La", "O", "O", "O", "O", "O", "O", "O", "O", "La", "La", "O", "O", "Ga", "Ga", "Ga", "Ga", "O", "O", "La", "La", "O", "O", "O", "O", "O", "O", "O", "O", "La", "La", "O", "O", "Ga", "Ga", "Ga", "Ga", "O", "O", "La", "La", "O", "O", "O", "O", "Co", "Co", "Co", "Co", "Co", "Co", "Co", "Co", "Co", "Co", "Co", "Co", "Co", "Co", "Co", "Co", "Co", "Co", "Co", "Co", "Co", "Co", "Co", "Co", "Co", "Co", "Co", "Co", "Co", "Co", "Co", "Co", "Co", "Co", "Co", "Co", "Co", "Co", "Co", "Co", "Co", "Co", "Co", "Co", "Co", "Co", "Co", "Co", "Co", "Co", "Co", "Co", "Co", "Co", "Co", "Co", "Co", "Co", "Co", "Co", "Co", "Co", "Co", "Co", "Co", "Co", "Co", "Co", "Co", "Co", "Co", "Co", "Co", "Co", "Co", "Co", "Co", "Co", "Co", "Co", "Co", "Co", "Co", "Co", "Co", "Co", "Co", "Co", "Co", "Co", "Co", "Co", "Co", "Co", "Co", "Co", "Co", "Co", "Co", "Co", "Co", "Co", "Co", "Co", "Co", "Co", "Co", "Co", "Co", "Co", "Co", "Co"], "positions_angstrom": [[-12.5, 0.548, 5.5], [-12.5, 6.055, 5.5], [-5.732, 4.667, 5.714], [-5.732, 10.174, 5.714], [-1.047, 10.952, 6.384], [-1.047, 5.444, 6.384], [-7.574, 2.326, 6.558], [-7.574, 7.833, 6.558], [-11.152, 11.013, 6.522], [-11.152, 5.506, 6.522], [-4.421, 0.019, 6.577], [-4.421, 5.527, 6.577], [-0.87, 3.146, 6.55], [-0.87, 8.654, 6.55], [-7.69, 5.549, 6.486], [-7.69, 0.042, 6.486], [-3.196, 1.364, 6.61], [-3.196, 6.872, 6.61], [-9.814, 4.277, 6.776], [-9.814, 9.785, 6.776], [-10.318, 1.453, 7.332], [-10.318, 6.96, 7.332], [-3.433, 4.195, 7.437], [-3.433, 9.703, 7.437], [-12.398, 2.671, 7.899], [-12.398, 8.179, 7.899], [-5.589, 0.497, 8.012], [-5.589, 6.005, 8.012], [-2.248, 2.703, 7.809], [-2.248, 8.21, 7.809], [-8.956, 2.759, 7.796], [-8.956, 8.266, 7.796], [-12.283, 5.054, 8.016], [-12.283, 10.562, 8.016], [-5.59, 2.873, 7.903], [-5.59, 8.38, 7.903], [-1.051, 1.226, 8.467], [-1.051, 6.733, 8.467], [-7.623, 4.105, 8.588], [-7.623, 9.612, 8.588], [-8.114, 1.268, 8.983], [-8.114, 6.775, 8.983], [-1.228, 4.042, 9.093], [-1.228, 9.549, 9.093], [-10.095, 0.018, 9.54], [-10.095, 5.526, 9.54], [-3.394, 2.343, 9.405], [-3.394, 7.851, 9.405], [-6.724, 0.02, 9.611], [-6.724, 5.527, 9.611], [-0.018, 10.997, 9.59], [-0.018, 5.489, 9.59], [-10.064, 3.145, 9.445], [-10.064, 8.652, 9.445], [-3.258, 5.47, 9.649], [-3.258, 10.977, 9.649], [-12.252, 1.498, 10.022], [-12.252, 7.005, 10.022], [-5.337, 4.251, 10.165], [-5.337, 9.759, 10.165], [-5.884, 1.526, 10.591], [-5.888, 7.048, 10.581], [-12.427, 4.234, 10.686], [-12.397, 9.735, 10.723], [-7.923, 2.766, 11.039], [-7.924, 8.251, 10.974], [-1.166, 0.307, 11.111], [-1.181, 5.849, 11.098], [-11.199, 2.768, 11.068], [-11.191, 8.296, 11.069], [-4.45, 2.726, 11.033], [-4.456, 8.232, 11.004], [-7.81, 5.227, 11.148], [-7.743, 10.624, 11.305], [-1.038, 2.741, 11.115], [-1.042, 8.277, 11.111], [-9.903, 1.39, 11.652], [-9.984, 6.903, 11.673], [-3.135, 3.988, 11.743], [-3.15, 9.464, 11.763], [-3.593, 1.233, 11.978], [-3.684, 6.731, 12.005], [-10.178, 4.182, 12.007], [-10.15, 9.643, 12.152], [-5.612, 0.113, 12.77], [-5.696, 5.536, 12.751], [-12.25, 2.383, 12.746], [-12.222, 7.834, 12.931], [-2.181, -0.024, 12.789], [-2.194, 5.497, 12.745], [-8.942, 11.059, 12.892], [-8.899, 5.548, 12.744], [-5.436, 3.08, 12.976], [-5.583, 8.695, 13.02], [-12.283, 5.356, 12.889], [-12.291, 11.008, 12.923], [-7.656, 1.472, 13.28], [-7.764, 7.108, 13.214], [-0.887, 4.124, 13.253], [-0.862, 9.64, 13.278], [-1.276, 1.507, 13.425], [-1.357, 7.057, 13.359], [-7.831, 4.14, 13.448], [-8.169, 9.803, 14.176], [-3.285, 2.859, 14.039], [-3.378, 8.274, 14.024], [-10.299, 0.53, 14.277], [-10.045, 5.686, 14.292], [-6.811, 2.845, 14.358], [-6.885, 8.374, 14.384], [-0.148, 2.698, 14.352], [-0.176, 8.13, 14.276], [-3.275, 5.258, 14.294], [-3.374, 10.703, 14.255], [-9.959, 2.859, 14.051], [-10.061, 8.124, 14.07], [-5.261, 0.986, 15.2], [-5.671, 5.969, 15.22], [-12.022, 3.787, 14.909], [-12.185, 9.695, 15.246], [-11.415, 6.99, 16.568], [-13.232, 8.618, 16.455], [-15.678, 7.78, 16.585], [-18.128, 6.994, 16.46], [-12.799, 11.001, 16.409], [-15.222, 10.116, 16.516], [-17.617, 9.297, 16.618], [-19.973, 8.592, 16.618], [-22.396, 7.802, 16.619], [-12.276, 13.367, 16.381], [-14.739, 12.515, 16.465], [-17.055, 11.547, 16.038], [-19.51, 10.902, 16.43], [-21.828, 10.103, 16.231], [-10.884, 9.379, 16.543], [-11.879, 15.71, 16.496], [-14.366, 14.904, 16.528], [-16.667, 14.065, 16.656], [-19.094, 13.324, 16.411], [-21.494, 12.526, 16.509], [-10.303, 11.717, 16.243], [-13.786, 17.265, 16.481], [-16.21, 16.415, 16.185], [-18.611, 15.636, 16.404], [-21.042, 14.85, 16.517], [-9.918, 14.092, 16.698], [-20.516, 17.254, 16.393], [-22.942, 16.507, 16.234], [-10.384, 8.049, 18.424], [-12.293, 9.648, 18.466], [-14.679, 8.826, 18.405], [-17.099, 8.004, 18.42], [-11.784, 11.997, 18.288], [-14.195, 11.187, 18.368], [-16.606, 10.409, 18.381], [-19.016, 9.639, 18.444], [-21.426, 8.841, 18.433], [-11.383, 14.35, 18.449], [-13.738, 13.532, 18.373], [-16.126, 12.705, 18.393], [-18.491, 11.965, 18.387], [-20.927, 11.157, 18.348], [-9.852, 10.408, 18.333], [-10.828, 16.688, 18.378], [-13.266, 15.925, 18.388], [-15.672, 15.125, 18.427], [-18.124, 14.326, 18.398], [-20.461, 13.532, 18.393], [-22.834, 12.714, 18.419], [-12.808, 7.258, 18.409], [-15.197, 17.427, 18.38], [-17.556, 16.654, 18.365], [-19.981, 15.909, 18.394], [-22.36, 15.156, 18.429], [-19.498, 7.213, 18.442], [-21.889, 17.447, 18.375], [-11.359, 6.999, 20.33], [-13.277, 8.572, 20.33], [-15.675, 7.785, 20.33], [-18.073, 6.999, 20.33], [-12.798, 10.932, 20.33], [-15.195, 10.146, 20.33], [-17.593, 9.359, 20.33], [-19.991, 8.572, 20.33], [-22.389, 7.785, 20.33], [-12.318, 13.293, 20.33], [-14.716, 12.506, 20.33], [-17.114, 11.719, 20.33], [-19.512, 10.932, 20.33], [-21.909, 10.146, 20.33], [-10.879, 9.359, 20.33], [-11.838, 15.653, 20.33], [-14.236, 14.866, 20.33], [-16.634, 14.08, 20.33], [-19.032, 13.293, 20.33], [-21.43, 12.506, 20.33], [-10.4, 11.719, 20.33], [-13.757, 17.227, 20.33], [-16.154, 16.44, 20.33], [-18.552, 15.653, 20.33], [-20.95, 14.866, 20.33], [-9.92, 14.08, 20.33], [-20.471, 17.227, 20.33], [-22.869, 16.44, 20.33], [-10.4, 8.048, 22.334], [-12.318, 9.621, 22.334], [-14.716, 8.834, 22.334], [-17.114, 8.048, 22.334], [-11.838, 11.982, 22.334], [-14.236, 11.195, 22.334], [-16.634, 10.408, 22.334], [-19.032, 9.621, 22.334], [-21.43, 8.834, 22.334], [-11.359, 14.342, 22.334], [-13.757, 13.555, 22.334], [-16.154, 12.768, 22.334], [-18.552, 11.982, 22.334], [-20.95, 11.195, 22.334], [-9.92, 10.408, 22.334], [-10.879, 16.702, 22.334], [-13.277, 15.916, 22.334], [-15.675, 15.129, 22.334], [-18.073, 14.342, 22.334], [-20.471, 13.555, 22.334], [-22.868, 12.768, 22.334], [-12.797, 7.261, 22.334], [-15.195, 17.489, 22.334], [-17.593, 16.702, 22.334], [-19.991, 15.916, 22.334], [-22.389, 15.129, 22.334], [-19.512, 7.261, 22.334], [-21.909, 17.489, 22.334]]}, "structure_relaxed_by_DFT": {"cell_angstrom": [[0.0, 11.015, 0.0], [-13.428, 0.0, 0.0], [0.0, 0.0, 27.834]], "elements": ["O", "O", "O", "O", "La", "La", "O", "O", "Ga", "Ga", "Ga", "Ga", "O", "O", "La", "La", "O", "O", "O", "O", "O", "O", "O", "O", "La", "La", "O", "O", "Ga", "Ga", "Ga", "Ga", "O", "O", "La", "La", "O", "O", "O", "O", "O", "O", "O", "O", "La", "La", "O", "O", "Ga", "Ga", "Ga", "Ga", "O", "O", "La", "La", "O", "O", "O", "O", "O", "O", "O", "O", "La", "La", "O", "O", "Ga", "Ga", "Ga", "Ga", "O", "O", "La", "La", "O", "O", "O", "O", "O", "O", "O", "O", "La", "La", "O", "O", "Ga", "Ga", "Ga", "Ga", "O", "O", "La", "La", "O", "O", "O", "O", "O", "O", "O", "O", "La", "La", "O", "O", "Ga", "Ga", "Ga", "Ga", "O", "O", "La", "La", "O", "O", "O", "O", "Co", "Co", "Co", "Co", "Co", "Co", "Co", "Co", "Co", "Co", "Co", "Co", "Co", "Co", "Co", "Co", "Co", "Co", "Co", "Co", "Co", "Co", "Co", "Co", "Co", "Co", "Co", "Co", "Co", "Co", "Co", "Co", "Co", "Co", "Co", "Co", "Co", "Co", "Co", "Co", "Co", "Co", "Co", "Co", "Co", "Co", "Co", "Co", "Co", "Co", "Co", "Co", "Co", "Co", "Co", "Co", "Co", "Co", "Co", "Co", "Co", "Co", "Co", "Co", "Co", "Co", "Co", "Co", "Co", "Co", "Co", "Co", "Co", "Co", "Co", "Co", "Co", "Co", "Co", "Co", "Co", "Co", "Co", "Co", "Co", "Co", "Co", "Co", "Co", "Co", "Co", "Co", "Co", "Co", "Co", "Co", "Co", "Co", "Co", "Co", "Co", "Co", "Co", "Co", "Co", "Co", "Co", "Co", "Co", "Co", "Co", "Co"], "positions_angstrom": [[-12.5, 0.548, 5.5], [-12.5, 6.055, 5.5], [-5.732, 4.667, 5.714], [-5.732, 10.174, 5.714], [-1.047, 10.952, 6.384], [-1.047, 5.444, 6.384], [-7.574, 2.326, 6.558], [-7.574, 7.833, 6.558], [-11.152, 11.013, 6.522], [-11.152, 5.506, 6.522], [-4.421, 0.019, 6.577], [-4.421, 5.527, 6.577], [-0.87, 3.146, 6.55], [-0.87, 8.654, 6.55], [-7.69, 5.549, 6.486], [-7.69, 0.042, 6.486], [-3.196, 1.364, 6.61], [-3.196, 6.872, 6.61], [-9.814, 4.277, 6.776], [-9.814, 9.785, 6.776], [-10.318, 1.453, 7.332], [-10.318, 6.96, 7.332], [-3.433, 4.195, 7.437], [-3.433, 9.703, 7.437], [-12.398, 2.671, 7.899], [-12.398, 8.179, 7.899], [-5.589, 0.497, 8.012], [-5.589, 6.005, 8.012], [-2.248, 2.703, 7.809], [-2.248, 8.21, 7.809], [-8.956, 2.759, 7.796], [-8.956, 8.266, 7.796], [-12.283, 5.054, 8.016], [-12.283, 10.562, 8.016], [-5.59, 2.873, 7.903], [-5.59, 8.38, 7.903], [-1.051, 1.226, 8.467], [-1.051, 6.733, 8.467], [-7.623, 4.105, 8.588], [-7.623, 9.612, 8.588], [-8.114, 1.268, 8.983], [-8.114, 6.775, 8.983], [-1.228, 4.042, 9.093], [-1.228, 9.549, 9.093], [-10.095, 0.018, 9.54], [-10.095, 5.526, 9.54], [-3.394, 2.343, 9.405], [-3.394, 7.851, 9.405], [-6.724, 0.02, 9.611], [-6.724, 5.527, 9.611], [-0.018, 10.997, 9.59], [-0.018, 5.489, 9.59], [-10.064, 3.145, 9.445], [-10.064, 8.652, 9.445], [-3.258, 5.47, 9.649], [-3.258, 10.977, 9.649], [-12.252, 1.498, 10.022], [-12.252, 7.005, 10.022], [-5.337, 4.251, 10.165], [-5.337, 9.759, 10.165], [-5.861, 1.512, 10.581], [-5.888, 7.049, 10.561], [-12.428, 4.226, 10.666], [-12.422, 9.719, 10.671], [-7.887, 2.775, 11.033], [-7.914, 8.276, 10.995], [-1.179, 0.338, 11.12], [-1.163, 5.846, 11.089], [-11.196, 2.782, 11.04], [-11.188, 8.297, 11.048], [-4.47, 2.726, 11.05], [-4.468, 8.242, 11.033], [-7.805, 5.188, 11.152], [-7.765, 10.671, 11.211], [-1.026, 2.727, 11.115], [-1.048, 8.27, 11.1], [-9.9, 1.426, 11.621], [-9.949, 6.922, 11.624], [-3.108, 3.944, 11.712], [-3.143, 9.473, 11.798], [-3.645, 1.163, 12.105], [-3.617, 6.718, 11.94], [-10.198, 4.197, 11.999], [-10.177, 9.689, 12.047], [-5.707, 0.056, 12.778], [-5.707, 5.572, 12.739], [-12.287, 2.333, 12.709], [-12.172, 7.891, 12.866], [-2.206, -0.061, 12.863], [-2.162, 5.471, 12.715], [-8.948, 11.084, 12.798], [-8.918, 5.563, 12.735], [-5.501, 3.146, 12.858], [-5.5, 8.6, 12.953], [-12.291, 5.439, 12.838], [-12.28, 10.973, 12.842], [-7.671, 1.494, 13.249], [-7.741, 7.066, 13.182], [-0.899, 4.111, 13.252], [-0.849, 9.624, 13.2], [-1.36, 1.505, 13.528], [-1.233, 7.001, 13.386], [-7.919, 4.15, 13.544], [-8.027, 9.734, 13.774], [-3.36, 2.84, 13.986], [-3.314, 8.112, 13.979], [-10.253, 0.496, 14.196], [-10.122, 5.854, 14.214], [-6.799, 2.837, 14.322], [-6.84, 8.346, 14.339], [-0.088, 2.719, 14.298], [-0.081, 8.23, 14.269], [-3.336, 5.285, 14.198], [-3.111, 10.442, 14.598], [-10.023, 2.832, 13.979], [-10.012, 8.256, 14.015], [-5.239, 1.114, 14.987], [-5.683, 6.137, 15.088], [-12.011, 3.917, 14.774], [-12.185, 9.71, 15.073], [-11.482, 7.046, 16.636], [-13.417, 8.661, 16.556], [-15.755, 7.815, 16.686], [-18.175, 7.066, 16.55], [-12.862, 11.066, 16.401], [-15.361, 10.184, 16.313], [-17.72, 9.401, 16.571], [-20.086, 8.691, 16.639], [-22.471, 7.849, 16.723], [-12.41, 13.375, 16.462], [-14.78, 12.603, 16.484], [-17.175, 11.806, 16.309], [-19.573, 11.014, 16.429], [-21.939, 10.179, 16.462], [-11.007, 9.411, 16.623], [-12.004, 15.769, 16.476], [-14.403, 14.986, 16.609], [-16.761, 14.203, 16.743], [-19.143, 13.443, 16.449], [-21.526, 12.6, 16.569], [-10.364, 11.756, 16.245], [-13.863, 17.356, 16.516], [-16.26, 16.464, 16.101], [-18.734, 15.74, 16.418], [-21.14, 14.979, 16.563], [-10.027, 14.201, 16.757], [-20.58, 17.384, 16.368], [-23.0, 16.58, 16.134], [-10.442, 8.054, 18.558], [-12.354, 9.649, 18.526], [-14.754, 8.875, 18.523], [-17.174, 8.055, 18.535], [-11.83, 11.981, 18.376], [-14.248, 11.184, 18.368], [-16.633, 10.428, 18.401], [-19.035, 9.662, 18.516], [-21.451, 8.859, 18.568], [-11.448, 14.349, 18.536], [-13.794, 13.55, 18.474], [-16.174, 12.743, 18.473], [-18.555, 11.994, 18.408], [-20.945, 11.201, 18.431], [-9.918, 10.423, 18.421], [-10.866, 16.677, 18.428], [-13.286, 15.938, 18.487], [-15.699, 15.164, 18.539], [-18.162, 14.35, 18.541], [-20.509, 13.564, 18.488], [-22.914, 12.734, 18.492], [-12.837, 7.275, 18.515], [-15.235, 17.458, 18.479], [-17.586, 16.684, 18.387], [-19.992, 15.935, 18.445], [-22.406, 15.156, 18.54], [-19.547, 7.262, 18.489], [-21.918, 17.44, 18.468], [-11.456, 7.091, 20.521], [-13.374, 8.665, 20.521], [-15.772, 7.878, 20.521], [-18.17, 7.091, 20.521], [-12.895, 11.025, 20.521], [-15.293, 10.238, 20.521], [-17.69, 9.451, 20.521], [-20.088, 8.665, 20.521], [-22.486, 7.878, 20.521], [-12.415, 13.385, 20.521], [-14.813, 12.598, 20.521], [-17.211, 11.812, 20.521], [-19.609, 11.025, 20.521], [-22.007, 10.238, 20.521], [-10.976, 9.451, 20.521], [-11.936, 15.746, 20.521], [-14.333, 14.959, 20.521], [-16.731, 14.172, 20.521], [-19.129, 13.385, 20.521], [-21.527, 12.598, 20.521], [-10.497, 11.812, 20.521], [-13.854, 17.319, 20.521], [-16.252, 16.532, 20.521], [-18.65, 15.746, 20.521], [-21.048, 14.959, 20.521], [-10.017, 14.172, 20.521], [-20.568, 17.319, 20.521], [-22.966, 16.532, 20.521], [-10.497, 8.14, 22.524], [-12.415, 9.714, 22.524], [-14.813, 8.927, 22.524], [-17.211, 8.14, 22.524], [-11.936, 12.074, 22.524], [-14.333, 11.287, 22.524], [-16.731, 10.5, 22.524], [-19.129, 9.714, 22.524], [-21.527, 8.927, 22.524], [-11.456, 14.434, 22.524], [-13.854, 13.648, 22.524], [-16.252, 12.861, 22.524], [-18.65, 12.074, 22.524], [-21.047, 11.287, 22.524], [-10.017, 10.5, 22.524], [-10.976, 16.795, 22.524], [-13.374, 16.008, 22.524], [-15.772, 15.221, 22.524], [-18.17, 14.434, 22.524], [-20.568, 13.648, 22.524], [-22.966, 12.861, 22.524], [-12.895, 7.353, 22.524], [-15.292, 17.582, 22.524], [-17.69, 16.795, 22.524], [-20.088, 16.008, 22.524], [-22.486, 15.221, 22.524], [-19.609, 7.353, 22.524], [-22.007, 17.582, 22.524]]}, "notes_on_the_results": {"warnings": ["This interface has reacted: the film has pulled 2 O out of place, breaking each one's shortest bond to the ceramic. So these works are not those of an intact interface."]}, "run_times": ["search of a film's placings with PET-MAD (232 atoms): 370 s on 16 vCPUs (AMD EPYC).", "r²SCAN+rVV10 relaxation of a slab, 3 runs (112 to 232 atoms): 144 to 3,524 s each on 60 vCPUs (AMD EPYC, Intel Xeon).", "r²SCAN+rVV10 relaxation of a slab, 2 runs (120 atoms): 153 to 1,507 s each on 16 vCPUs (AMD EPYC).", "r²SCAN+rVV10 levels of a slab (232 atoms): 347 s on 60 vCPUs (AMD EPYC)."]}